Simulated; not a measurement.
{"formula": "KLiRhF5", "space_group": "C2/c", "property": "orbital make-up of the electronic states", "method": {"name": "r²SCAN, with Löwdin's projections of the states", "program": "our DFT code", "known_error": "In our tests on 61 crystals, our DFT code and VASP agreed within 0.05 eV on a centre and 1 point on a share nine times in ten, but another choice of orbitals often changes a share by 10 to 60% of itself, and typically moves a centre by 0.1 eV, or by 0.3 for an early metal's d and 0.7 for a metal's p."}, "notes": ["Our DFT code projects the states on free atoms' orbitals, made orthogonal by Löwdin's method, and our own script averages over energy, so counts and shares are approximate.", "A shell's centre is the mean energy of the middle 80% of its filled states, over all its element's atoms, and its marks are the means around their 10% and 90% points. Its count includes its share of the bonds, so a formally empty shell has one too.", "What a shell has below the lowest energy that is counted, as in the 2s bands of N, O and F, is left out, so its count can be short.", "Energies are from the valence-band top, and states are counted down to −12 eV, or −17 for K 3p. A shell may have gaps between its marks, so its centre is a mean and needn't be a level. Weight in a distant band can pull a mark far out, and the centre too.", "The shares of the highest filled and the lowest empty state are means over any states that are degenerate with them. Those within 0.3 eV can differ, since a flatter band nearby can outweigh that state.", "The rest of the states lies in shells that aren't named, such as most elements' outer s, or in no orbital, as between the atoms. Most metals' empty p shells aren't projected on, so their neighbours' counts and shares take in part of that weight.", "The remaining notes are on the crystal's structure and ground state.", "In our tests on compounds of Rh, Ir, Pd, Pt or Au with oxygen or a halogen, the gap in r²SCAN was typically 30 to 50% narrower than HSE06's, which may itself be too wide."], "structure": {"cell": {"a": 6.834, "b": 9.589, "c": 7.373, "beta": 112.22}, "sites": [["K", "4e", 0, 0.3444, 0.25], ["Li", "4e", 0, 0.6923, 0.25], ["Rh", "4a", 0, 0, 0], ["F", "4e", 0, 0.0752, 0.25], ["F", "8f", 0.094, 0.1905, 0.6006], ["F", "8f", 0.205, 0.431, 0.923]], "relaxed_in": "r²SCAN", "starting_structure": "a calculated one from the Alexandria database"}, "values": {"filled_shells": {"K 3p": {"electrons_per_atom": 6.0, "centre_eV": -11.61, "lower_mark_eV": -11.7, "upper_mark_eV": -11.6}, "Rh 4d": {"electrons_per_atom": 7.0, "centre_eV": -2.01, "lower_mark_eV": -6.1, "upper_mark_eV": -0.2}, "F 2p": {"electrons_per_atom": 5.7, "centre_eV": -4.26, "lower_mark_eV": -6.1, "upper_mark_eV": -2.7}}, "shares_within_0.3_eV_of_the_valence_band_top_percent": {"Rh 4d": 72, "F 2p": 26, "the rest": 2}, "shares_within_0.3_eV_of_the_conduction_band_bottom_percent": {"Rh 4d": 72, "F 2p": 21, "the rest": 7}, "shares_of_the_highest_filled_state_percent": {"Rh 4d": 72, "F 2p": 26, "the rest": 2}, "shares_of_the_lowest_empty_state_percent": {"Rh 4d": 73, "F 2p": 19, "the rest": 8}}, "ground_state": {"method": "r²SCAN", "program": "our DFT code", "energy_above_hull_meV_per_atom": 22, "magnetic_order": "none"}, "notes_on_the_results": {"notes": ["The highest energy at which K 3p holds most of the states is −11.53 eV, and the next band begins 3.60 eV above that."]}, "run_times": {"this_property": ["Our DFT code, r²SCAN single point with density of states (16 atoms, 100 k-points, 968-point k-mesh for the density of states): 16 s on 16 vCPUs (AMD EPYC)."]}}